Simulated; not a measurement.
{"formula": "Ba2TiS4", "space_group": "P2_1/m", "property": "point defect", "of": {"defect": "La on Ba's site", "site": ["Ba", "2e", 0.2054, 0.25, 0.0388]}, "method": {"name": "HSE06 supercell at one k-point, with the atoms held where r²SCAN+rVV10 left them after a search in PBEsol, and corrected for its size", "program": "VASP 6.6.1, with our DFT code for the band gap and the permittivities, and pydefect 0.10.1 for the correction"}, "notes": ["Charges from +1 to −1 were calculated, in a supercell of 56 atoms whose images lie 11.5 Å apart. There, at one mean-value k-point, away from Γ, VASP relaxed 13 defect structures with PBEsol, and then, with r²SCAN+rVV10, the best at each charge that the defect held. A relaxation stops, often at its first step in the second functional, once it is predicted to gain under 4 meV more in the first or 8 meV in the second, and that gain is counted. One that runs out of steps may have up to 50 meV left. The size correction (after Kumagai and Oba) uses a static permittivity of 9.8 to 15.8 by axis. Of two sites it is on the one that is lowest at a charge of +1, by 0.34 eV in PBEsol. Its other charges were started only there, and on another site its levels may differ.", "VASP then ran HSE06 on four of the defect's structures and on the perfect cell, with the atoms held. Those are the states that were stable in r²SCAN or might become so, with any other spin that lay lowest in PBEsol but that neither of the two could hold, and the hybrid hasn't tested any other charge. The valence-band top is the perfect cell's highest level, moved by r²SCAN's step from its k-point to the true top, and the gap of 3.3 eV is HSE06's by our DFT code.", "Where La has a partly filled d or f shell, its levels are less sure, since its structures and spins come from semilocal functionals, and a hybrid too can misplace such a shell.", "Only the nearest neighbours are listed, so longer bonds may be left out.", "The remaining notes are on the crystal's structure and ground state.", "The gap in r²SCAN+rVV10 is typically 20 to 30% too narrow, by our tests."], "caution": "Some of these results are doubtful; see the notes after them.", "structure": {"cell": {"a": 6.809, "b": 6.763, "c": 8.972, "beta": 109.54}, "sites": [["Ba", "2e", 0.2054, 0.25, 0.0388], ["Ba", "2e", 0.299, 0.25, 0.5794], ["Ti", "2e", 0.791, 0.25, 0.2116], ["S", "2e", 0.5777, 0.25, 0.3582], ["S", "2e", 0.63, 0.25, 0.9462], ["S", "4f", -0.0097, 0.0059, 0.7241]], "relaxed_in": "r²SCAN+rVV10", "starting_structure": "a calculated one from the Alexandria database"}, "values": {"host_band_gap_eV": 3.3, "stable_charges": [1, 0], "transition_levels": [{"charges": "+1/0", "above_valence_band_eV": 2.62, "below_conduction_band_eV": 0.68}]}, "ground_state": {"method": "r²SCAN+rVV10", "program": "our DFT code", "energy_above_hull_meV_per_atom": 0, "magnetic_order": "none"}, "notes_on_the_results": {"notes": ["As the Fermi level rises through the gap, the defect's charge goes from +1 to 0. (+1/0) lies 2.62 eV above the valence-band top and 0.68 eV below the conduction-band bottom. No negative state was found to be stable in the gap (though the crossing (0/−1) lies only 0.23 eV inside the conduction band).", "Counting from the valence-band top, the study from r²SCAN+rVV10's energies, in the same gap, has (+1/0) at 2.51 eV; (0/−1) unsettled at 3.28 eV. That study's energy at a charge of 0 isn't plain r²SCAN's, whose self-interaction tends to spread a carrier. The trapped electron's energy is taken from its orbital, as calculated in the same structure without that carrier. Not all of that study's levels are settled.", "At a charge of +1, it has 8 S at 2.95 to 3.72 Å and 2 Ti at 3.58 to 3.67 Å, where Ba had 9 S at 3.13 to 3.72 Å and 2 Ti at 3.65 to 3.76 Å (of which 1 S is now 3.86 Å away). At a charge of 0, with one unpaired electron and 74% of the atoms' spin on one Ti, it has 8 S at 2.85 to 3.65 Å and 2 Ti at 3.46 to 3.74 Å, where Ba had 9 S at 3.13 to 3.72 Å and 2 Ti at 3.65 to 3.76 Å (of which 1 S is now 4.05 Å away), and lies 0.3 Å off the site.", "With self-interaction taken out, the study in r²SCAN traps an electron 0.79 eV from the conduction-band bottom, at a charge of 0. Methods can differ by half an eV or more on such a carrier, even on one structure.", "HSE06 often makes so wide a gap too narrow, by a few tenths of an eV or, in the widest, by over 2 eV, so levels may lie further from one edge or both than is given, and one just inside the true gap may be missed.", "Another form of this crystal is 3 meV per atom lower, so this one may be unstable to a distortion that this supercell can't hold."], "on_the_method": {"known_error": "Twenty donors' levels were 0.13 eV from measured ones on average, but the eight deeper than 0.1 eV were 0.3 off and the worst 1.2."}}, "run_times": {"this_property": ["Our DFT code, r²SCAN single point, 2 runs (14 atoms): 12 s (24 k-points) and 25 s (96 k-points) on 4 vCPUs (AMD EPYC).", "Our DFT code, r²SCAN single point with band energies, 3 runs (14 atoms, 24 k-points): from 9 s (bands at 50 k-points) to 17 s (bands at 86 k-points) on 16 vCPUs (AMD EPYC), summing to 36 s.", "Our DFT code, r²SCAN single point with band energies (14 atoms, 24 k-points, bands at 10 k-points): 15 s on 4 vCPUs (AMD EPYC).", "Our DFT code, HSE06 single point with band energies (14 atoms, 24 k-points, bands at 3 k-points): 2.7 min on 16 vCPUs (AMD EPYC).", "Our DFT code, r²SCAN single point with band energies (14 atoms, 72 k-points, bands at 4 k-points): 21 s on 4 vCPUs (Intel Xeon).", "Our DFT code, r²SCAN DFPT Γ-point phonons, permittivity and Born charges with their ground state (14 atoms, 40 k-points, further k-points of its own for the field's response): 42 s on 16 vCPUs (AMD EPYC).", "pydefect, finite-size charge corrections, 25 runs: 2 to 4 s each on 4 vCPUs, summing to 67 s.", "Its runs, timed or not, include those on the perfect crystal, and the semilocal search for the defect's structures."]}}